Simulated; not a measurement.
{"formula": "LaPt3Ge2", "space_group": "C2/m", "property": "orbital make-up of the electronic states", "method": {"name": "r²SCAN, with Löwdin's projections of the states", "program": "our DFT code", "known_error": "In our tests on 61 crystals, our DFT code and VASP agreed within 0.05 eV on a centre and 1 point on a share nine times in ten, but another choice of orbitals often changes a share by 10 to 60% of itself, and typically moves a centre by 0.1 eV, or by 0.3 for an early metal's d and 0.7 for a metal's p."}, "notes": ["Our DFT code projects the states on free atoms' orbitals, made orthogonal by Löwdin's method, and our own script averages over energy, so counts and shares are approximate.", "A shell's centre is the mean energy of the middle 80% of its filled states, over all its element's atoms, and its marks are the means around their 10% and 90% points. Its count includes its share of the bonds, so a formally empty shell has one too.", "Energies are from the Fermi level, and states are counted down to −12 eV, or −17 for La 5d, Ge 4s and Ge 4p. A shell may have gaps between its marks, so its centre is a mean and needn't be a level. Weight in a distant band can pull a mark far out, and the centre too.", "Densities of states are of both spins, and are converged to about 5%, except beside narrow peaks and in dips. Those at the Fermi level are averaged over about 0.1 eV, so beside a steep edge they take in its tail.", "The rest of the states lies in shells that aren't named, such as most elements' outer s, or in no orbital, as between the atoms. Most metals' empty p shells aren't projected on, so their neighbours' counts and shares take in part of that weight.", "The d shell of La is wide enough to take in part of the neighbours' states, so its weight in the filled states and at the Fermi level can be too high.", "The f shell of La is empty in the free atom, so its count is mixed in from other states, and its weight in the filled states and at the Fermi level depends much on the projection.", "These states are calculated without spin–orbit coupling, which would split Pt 5d."], "structure": {"cell": {"a": 16.674, "b": 4.122, "c": 10.172, "beta": 107.02}, "sites": [["La", "2a", 0, 0, 0], ["La", "4i", 0.1539, 0, 0.6942], ["Pt", "2d", 0, 0.5, 0.5], ["Pt", "4i", 0.0435, 0, 0.3335], ["Pt", "4i", 0.2229, 0, 0.3893], ["Pt", "4i", 0.3279, 0, 0.0467], ["Pt", "4i", 0.3753, 0, 0.8037], ["Ge", "4i", 0.2015, 0, 0.1305], ["Ge", "4i", 0.3617, 0, 0.5516], ["Ge", "4i", 0.467, 0, 0.2264]], "relaxed_in": "r²SCAN", "starting_structure": "a calculated one from the Alexandria database"}, "values": {"filled_shells": {"La 5d": {"electrons_per_atom": 2.1, "centre_eV": -3.16, "lower_mark_eV": -8.1, "upper_mark_eV": -0.5}, "La 4f": {"electrons_per_atom": 0.2, "centre_eV": -2.31, "lower_mark_eV": -5.4, "upper_mark_eV": -0.3}, "Pt 5d": {"electrons_per_atom": 9.0, "centre_eV": -3.73, "lower_mark_eV": -5.8, "upper_mark_eV": -1.8}, "Ge 4s": {"electrons_per_atom": 1.4, "centre_eV": -9.42, "lower_mark_eV": -11.3, "upper_mark_eV": -3.0}, "Ge 4p": {"electrons_per_atom": 2.8, "centre_eV": -4.12, "lower_mark_eV": -6.8, "upper_mark_eV": -0.8}}, "states_at_the_fermi_level_per_eV_per_atom": 0.51, "mean_states_per_eV_per_atom_in_ranges_from_the_fermi_level": {"−1.5 to 0 eV": 0.43, "−0.3 to 0 eV": 0.43, "0 to 0.3 eV": 0.44, "0 to 1.5 eV": 0.39}, "shares_at_the_fermi_level_percent": {"Pt 5d": 40, "Ge 4p": 27, "La 5d": 19, "La 4f": 3, "Ge 4s": 2, "the rest": 8}, "states_at_the_fermi_level_per_eV_per_atom_of_its_element": {"La 5d": 0.57, "La 4f": 0.088, "Pt 5d": 0.41, "Ge 4s": 0.036, "Ge 4p": 0.42}}, "ground_state": {"method": "r²SCAN", "program": "our DFT code", "energy_above_hull_meV_per_atom": 14, "magnetic_order": "none"}, "notes_on_the_results": {"notes": ["Within 1.5 eV of the Fermi level the density of states, per eV and atom and averaged over about 0.1 eV, is highest (0.56) at the lower end of that range. Within 1.5 eV of the Fermi level it is lowest (0.32) at +1.20 eV."]}, "run_times": {"this_property": ["Our DFT code, r²SCAN single point with density of states (18 atoms, 324 k-points, 2,023-point k-mesh for the density of states): 3.7 min on 16 vCPUs (AMD EPYC)."]}}